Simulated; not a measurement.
{"material": "amorphous SiO₂/largely crystalline HfO₂ with an oxide layer of 50% Pa and 50% Ta, at 3.6×10¹⁴ cations/cm²", "family": "thinner and thicker dipole layers between amorphous silica and largely crystalline hafnia", "design": {"dopant": "Ta", "codopant": "Pa", "share": 50, "cations": 4}, "added_cations_1e14_per_cm2": {"Pa": 1.81, "Ta": 1.81}, "method": "Learned potentials made this structure. NEP89 quenched the two films, and PET-MAD relaxed them, and then, with every mass set to 25 u, melted the middle of the stack at 5000 K, held it at 3200 K for 4.5 ps, cooled it to 1400 K in 9 ps and then to 100 K, and relaxed it. r²SCAN at 500 eV (PAW, Γ point, dipole correction) then relaxed it for up to 12 steps, towards 0.12 eV/Å. Atoms tagged 0 stayed where the potentials put them, and those tagged 2 moved as one body. The undoped stacks' and crystalline oxides' values were calculated beforehand in the DFT code, with the same PAW files. A threshold shift is the vacuum step of a blank, which is the same stack with a layer of HfO₂, less this stack's. The blank's layer has as many cations as this one. What HSE06 adds to the blank is taken from a blank with eight. No cell was tested for whether bonds still join the silica to the hafnia.", "check_against_measurements": "At this dose the method failed its check. With La, Al and Y, mean shifts from the blank were 0.165 V off, where predicting no shift gives 0.166, though the three came out in the measured order. From the stack with no layer, which wasn't the check's zero, they were 0.05 V off. The measured values were interpolated or scaled from other doses, and the other elements and quantities are unchecked at this one. No measured shift was compared for Pa. Measured with Ta alone, in other stacks: about +0.1 V from a cap of unknown dose (Sato et al., VLSI Symposium 2008).", "limits": "There is no silicon channel, gate metal or fixed charge, and the layer was put at the interface by hand. The potentials have no explicit long-range electrostatics. PET-MAD's energies favour large dipoles more than r²SCAN's do, so it probably exaggerates differences between layers. The slab's free faces can set its gap. The melt's height is fixed by an assumed volume for each oxide, which the added thickness mostly repeats.", "note": "This is one small glass. Its step scatters from glass to glass by 0.6 to 1.2 V, depending on the layer, so only the mean of many is a prediction. A state's shares are as the DFT code divides it among the atoms, and another division would give other shares.", "zero_of_the_shifts": "The blank only adds HfO₂ to HfO₂, which should shift nothing, yet its vacuum step lies 0.21 ± 0.05 V from that of the stack with no layer, for an unknown cause. So the zero of these shifts is unsure by about that much, and those from the blank were mostly more negative than the measured ones.", "threshold_shift_of_all_cells_V": {"mean": -0.216, "standard_error": 0.064, "cells": 125, "mean_from_the_stack_with_no_layer": -0.003}, "r2SCAN": {"vacuum_step_hafnia_less_silica_eV": 1.584, "slab_gap_eV": 1.916, "highest_filled_state_shares": {"O": 0.95, "Si": 0.0, "Hf": 0.05, "Pa": 0.0, "Ta": 0.0}, "lowest_empty_state_shares": {"O": 0.58, "Si": 0.42, "Hf": 0.0, "Pa": 0.0, "Ta": 0.0}, "threshold_shift_V": -2.955, "largest_force_left_eV_per_angstrom": 0.061, "dopants": {"Pa": {"effective_coordination_number": 4.37, "oxygen_bond_angstrom": 2.111, "share_of_its_oxygens_on_Si": 0.3, "share_of_its_oxygens_on_Hf": 0.5}, "Ta": {"effective_coordination_number": 3.8, "oxygen_bond_angstrom": 1.846, "share_of_its_oxygens_on_Si": 0.38, "share_of_its_oxygens_on_Hf": 0.38}}, "Si_O_Si_bridges": 43, "oxygens_on_one_Si": 9, "O_O_bonds": 0}, "structure_from_the_learned_potentials": {"cell_angstrom": [10.5, 10.5, 28.0], "elements": "O O O O O O O O O Si O O Si Si O Si Si Si O O O O O O O Si O O O O O Si O O O O O O O O O O Si Si Si O Si O O O Si O O O Si Si O O Si Si Si O Si O Si Si O O Si O Si Si O Hf O O O O O O O Hf Hf O O O Hf Hf O Hf O O O Hf Hf O Hf O O O Hf O O O O O O Hf O O O O Hf O O Hf O Hf Hf O O O O Hf O Hf O O O O O Hf O Hf Hf O Hf Hf O Hf O Hf O O O Pa O O Ta O Pa O O O O O O Ta", "tags": "10010001001010111010110111011000110111100011001000000010111011111011000022212112122111212112221111111212121121222111112212211211122222122122212211111111111111", "positions_angstrom": [[5.151, 1.534, 13.098], [7.977, 2.748, 6.746], [0.426, 9.484, 7.328], [8.29, 4.628, 14.055], [2.584, 2.646, 5.619], [4.185, 0.449, 6.08], [9.515, 9.741, 5.142], [1.354, 5.597, 9.599], [2.039, 4.202, 7.645], [7.746, 1.691, 7.942], [2.183, 8.959, 12.076], [6.371, 1.012, 7.485], [2.769, 2.4, 8.781], [0.568, 9.525, 5.702], [1.818, 3.903, 17.178], [5.12, 4.463, 9.225], [0.049, 6.226, 10.445], [9.56, 9.828, 8.116], [6.586, 9.886, 9.972], [1.297, 8.131, 5.205], [8.984, 6.099, 9.862], [3.984, 9.112, 10.162], [8.597, 4.931, 5.505], [7.88, 8.766, 11.945], [7.572, 2.289, 9.401], [0.805, 1.588, 11.026], [0.085, 3.268, 6.117], [6.274, 6.504, 12.555], [5.192, 4.88, 10.779], [8.351, 9.051, 7.361], [9.152, 0.88, 7.946], [5.559, 10.349, 6.738], [3.983, 7.06, 11.747], [0.021, 5.565, 11.931], [2.138, 6.81, 7.38], [9.984, 2.429, 10.567], [9.188, 9.455, 9.666], [4.744, 9.463, 12.612], [0.922, 0.057, 10.399], [9.245, 4.48, 8.089], [2.243, 1.184, 7.771], [7.773, 6.522, 7.456], [8.915, 8.854, 13.198], [5.412, 6.45, 11.199], [9.147, 3.828, 6.58], [1.614, 5.299, 5.322], [3.7, 8.693, 11.709], [8.038, 7.598, 5.119], [1.598, 0.23, 5.369], [6.657, 4.666, 8.715], [1.607, 3.85, 6.127], [4.051, 5.562, 8.638], [10.165, 6.702, 6.485], [6.602, 9.758, 5.598], [8.374, 2.264, 10.824], [1.216, 6.734, 6.045], [0.472, 7.796, 10.493], [4.575, 4.517, 13.581], [5.434, 8.89, 9.485], [2.69, 1.112, 6.202], [4.785, 0.11, 13.811], [2.007, 2.409, 10.144], [7.993, 9.823, 10.737], [5.899, 7.354, 9.92], [0.801, 9.175, 11.275], [8.066, 5.465, 8.636], [4.272, 3.023, 8.856], [8.247, 0.756, 11.408], [8.619, 6.443, 6.083], [5.19, 9.317, 7.97], [2.451, 5.576, 8.393], [8.099, 9.102, 5.749], [5.637, 3.999, 21.064], [4.168, 7.5, 22.451], [2.872, 2.253, 22.826], [3.541, 9.343, 17.476], [5.314, 9.249, 22.876], [7.174, 4.114, 17.283], [1.798, 9.257, 19.315], [8.167, 4.001, 20.874], [8.744, 9.854, 14.409], [6.754, 5.749, 21.354], [1.503, 2.253, 21.351], [9.45, 2.188, 18.866], [9.501, 9.375, 18.406], [6.866, 0.696, 17.363], [1.504, 9.251, 21.349], [0.297, 2.305, 17.343], [0.065, 2.249, 22.878], [2.702, 0.405, 18.54], [8.085, 1.908, 13.978], [2.873, 9.254, 22.824], [2.871, 5.756, 22.825], [4.167, 0.5, 22.454], [2.737, 8.84, 15.701], [9.797, 4.043, 17.146], [3.034, 3.788, 18.733], [0.553, 2.516, 15.142], [4.097, 1.905, 18.419], [7.126, 5.734, 19.286], [6.1, 5.957, 17.518], [2.917, 7.501, 20.866], [1.969, 5.693, 19.089], [5.312, 5.749, 22.876], [0.364, 5.658, 15.164], [8.122, 5.752, 22.83], [1.601, 0.706, 16.901], [8.312, 0.406, 18.743], [0.387, 4.002, 21.064], [1.635, 2.201, 19.154], [0.388, 7.502, 21.063], [0.066, 9.251, 22.876], [9.418, 7.501, 22.456], [5.962, 5.903, 15.45], [4.679, 4.303, 17.785], [8.502, 4.112, 18.747], [1.842, 7.308, 16.952], [2.867, 7.599, 18.688], [4.166, 3.999, 22.454], [8.168, 0.501, 20.872], [7.099, 9.272, 19.331], [8.124, 2.253, 22.831], [8.169, 7.5, 20.872], [5.857, 2.549, 17.595], [6.084, 2.346, 15.554], [6.755, 2.252, 21.356], [4.631, 6.973, 18.317], [7.451, 7.367, 17.171], [3.641, 7.429, 14.616], [2.917, 0.502, 20.868], [5.639, 0.501, 21.064], [9.42, 0.5, 22.455], [0.389, 0.501, 21.06], [1.503, 5.753, 21.35], [0.66, 5.586, 17.233], [5.314, 2.25, 22.881], [6.755, 9.251, 21.354], [8.446, 7.754, 18.772], [5.641, 7.5, 21.063], [9.417, 4.0, 22.458], [8.123, 9.254, 22.829], [7.521, 0.652, 15.453], [2.915, 4.002, 20.87], [0.065, 5.752, 22.879], [10.259, 9.432, 12.471], [6.518, 3.173, 13.604], [1.025, 1.531, 12.579], [9.39, 0.977, 16.459], [9.747, 5.63, 13.726], [3.344, 10.47, 14.579], [0.482, 0.666, 14.635], [9.707, 6.047, 18.596], [7.608, 3.354, 11.681], [5.972, 10.102, 14.766], [6.955, 2.415, 19.274], [9.079, 7.347, 13.726], [0.931, 9.215, 14.966], [4.972, 6.246, 14.008]]}, "structure_after_r2SCAN": {"cell_angstrom": [10.5, 10.5, 28.0], "elements": "O O O O O O O O O Si O O Si Si O Si Si Si O O O O O O O Si O O O O O Si O O O O O O O O O O Si Si Si O Si O O O Si O O O Si Si O O Si Si Si O Si O Si Si O O Si O Si Si O Hf O O O O O O O Hf Hf O O O Hf Hf O Hf O O O Hf Hf O Hf O O O Hf O O O O O O Hf O O O O Hf O O Hf O Hf Hf O O O O Hf O Hf O O O O O Hf O Hf Hf O Hf Hf O Hf O Hf O O O Pa O O Ta O Pa O O O O O O Ta", "tags": "10010001001010111010110111011000110111100011001000000010111011111011000022212112122111212112221111111212121121222111112212211211122222122122212211111111111111", "positions_angstrom": [[5.353, 1.63, 13.221], [7.977, 2.748, 6.746], [0.426, 9.484, 7.328], [8.581, 4.595, 14.175], [2.584, 2.646, 5.619], [4.185, 0.449, 6.08], [9.515, 9.741, 5.142], [1.362, 5.6, 9.595], [2.039, 4.202, 7.645], [7.746, 1.691, 7.942], [2.305, 9.014, 12.099], [6.371, 1.012, 7.485], [2.815, 2.363, 8.808], [0.568, 9.525, 5.702], [2.245, 4.069, 17.303], [5.124, 4.488, 9.255], [0.088, 6.252, 10.481], [9.56, 9.828, 8.116], [6.693, 9.858, 9.951], [1.297, 8.131, 5.205], [9.025, 6.113, 9.846], [4.103, 9.209, 10.235], [8.597, 4.931, 5.505], [7.987, 8.833, 12.031], [7.608, 2.309, 9.398], [0.848, 1.586, 11.055], [0.085, 3.268, 6.117], [6.441, 6.526, 12.524], [5.192, 4.923, 10.8], [8.351, 9.051, 7.361], [9.152, 0.88, 7.946], [5.559, 10.349, 6.738], [4.109, 7.15, 11.82], [0.1, 5.623, 11.973], [2.138, 6.81, 7.38], [10.045, 2.44, 10.554], [9.237, 9.432, 9.66], [4.88, 9.565, 12.69], [0.954, 0.053, 10.425], [9.245, 4.48, 8.089], [2.243, 1.184, 7.771], [7.773, 6.522, 7.456], [9.045, 8.868, 13.288], [5.486, 6.482, 11.237], [9.147, 3.828, 6.58], [1.614, 5.299, 5.322], [3.839, 8.781, 11.791], [8.038, 7.598, 5.119], [1.598, 0.23, 5.369], [6.657, 4.666, 8.715], [1.607, 3.85, 6.127], [4.051, 5.562, 8.638], [10.165, 6.702, 6.485], [6.602, 9.758, 5.598], [8.432, 2.292, 10.823], [1.216, 6.734, 6.045], [0.559, 7.814, 10.507], [4.873, 4.647, 13.831], [5.499, 8.903, 9.494], [2.69, 1.112, 6.202], [4.977, 0.202, 13.914], [2.064, 2.382, 10.163], [8.078, 9.822, 10.769], [5.927, 7.354, 9.905], [0.904, 9.177, 11.323], [8.066, 5.465, 8.636], [4.293, 3.036, 8.857], [8.322, 0.777, 11.373], [8.619, 6.443, 6.083], [5.19, 9.317, 7.97], [2.451, 5.576, 8.393], [8.099, 9.102, 5.749], [6.145, 4.158, 21.205], [4.675, 7.658, 22.592], [3.379, 2.411, 22.967], [3.944, 9.486, 17.566], [5.822, 9.408, 23.018], [7.606, 4.258, 17.389], [2.274, 9.405, 19.452], [8.674, 4.159, 21.015], [8.942, 9.838, 14.525], [7.261, 5.908, 21.496], [2.01, 2.411, 21.492], [9.891, 2.297, 18.924], [9.946, 9.532, 18.518], [7.303, 0.839, 17.487], [2.012, 9.41, 21.49], [0.749, 2.466, 17.433], [0.573, 2.408, 23.019], [3.127, 0.55, 18.654], [8.237, 1.882, 13.963], [3.38, 9.413, 22.965], [3.378, 5.914, 22.966], [4.675, 0.658, 22.595], [3.035, 8.937, 15.865], [10.221, 4.19, 17.274], [3.47, 3.943, 18.865], [1.057, 2.599, 15.26], [4.532, 2.042, 18.513], [7.586, 5.891, 19.398], [6.559, 6.112, 17.625], [3.425, 7.66, 21.008], [2.441, 5.841, 19.214], [5.82, 5.907, 23.018], [0.6, 5.843, 15.264], [8.629, 5.911, 22.972], [1.969, 0.799, 17.029], [8.741, 0.53, 18.895], [0.895, 4.16, 21.206], [2.087, 2.356, 19.261], [0.896, 7.66, 21.205], [0.573, 9.41, 23.018], [9.926, 7.659, 22.598], [6.37, 6.164, 15.525], [5.127, 4.45, 17.935], [8.929, 4.242, 18.873], [2.246, 7.44, 17.095], [3.329, 7.738, 18.838], [4.674, 4.157, 22.596], [8.675, 0.66, 21.013], [7.557, 9.413, 19.458], [8.631, 2.411, 22.973], [8.676, 7.658, 21.014], [6.293, 2.695, 17.732], [6.429, 2.439, 15.671], [7.262, 2.41, 21.498], [5.085, 7.14, 18.402], [7.926, 7.5, 17.285], [3.933, 7.558, 14.718], [3.424, 0.66, 21.009], [6.147, 0.66, 21.206], [9.927, 0.658, 22.596], [0.896, 0.66, 21.202], [2.01, 5.911, 21.492], [1.068, 5.735, 17.349], [5.821, 2.408, 23.022], [7.263, 9.409, 21.495], [8.906, 7.894, 18.906], [6.149, 7.658, 21.205], [9.925, 4.159, 22.599], [8.63, 9.412, 22.971], [7.813, 0.693, 15.55], [3.422, 4.16, 21.011], [0.572, 5.91, 23.02], [10.39, 9.385, 12.537], [6.75, 3.215, 13.726], [1.105, 1.548, 12.596], [9.782, 1.128, 16.401], [9.964, 5.69, 13.843], [3.528, 10.596, 14.658], [0.84, 0.753, 14.782], [10.174, 6.198, 18.733], [7.696, 3.385, 11.702], [6.176, 10.21, 14.867], [7.415, 2.581, 19.395], [9.134, 7.338, 13.774], [1.223, 9.297, 15.126], [5.284, 6.394, 14.134]]}, "run_times": ["melt and quench of 2 cells with the learned potential PET-MAD, 64 runs (158 atoms): 1,996 to 6,061 s each on 4 vCPUs (AMD EPYC, Intel Xeon).", "r²SCAN relaxation, 128 runs (158 atoms): 222 to 3,724 s each on 16 vCPUs (AMD EPYC, Intel Xeon).", "HSE06 single point, 4 runs (158 atoms): 370 to 707 s each on 16 vCPUs (AMD EPYC, Intel Xeon)."]}